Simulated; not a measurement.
{"formula": "HgO", "space_group": "Pnma", "property": "core-level shift in X-ray photoemission", "of": {"line": "Hg 4f", "reference": "mercury, in space group 166"}, "method": {"name": "r²SCAN without spin–orbit coupling, with a core electron taken out of one atom in a supercell of 32 atoms, and the valence electrons relaxed (ΔSCF). Our own script subtracts the reference crystal's result", "program": "VASP 6.6.1, with our DFT code and pydefect 0.10.1 for a charged supercell's images", "known_error": "In our tests on 16 lines of oxides with a gap, 11 shifts were 0.4 to 1.5 eV above the measured ones, by 1.1 on average, and the others, which were Ti's and those of the narrow-gap Bi₂O₂Se, were up to 0.8 below them."}, "notes": ["The hole leaves the supercell charged. The screening part includes a correction of +0.46 eV for its periodic images, with the electrons' permittivity of 4.9 to 6.9 that our DFT code gives in r²SCAN.", "Counted from the valence band's top, as the known error's measurements of such crystals are too, a shift tells as much of that top as of the atom's charge. Counted from the Fermi level, as most spectra are, the line would lie higher by up to that top's real distance from the conduction band. The top is r²SCAN's, whose error differs between kinds of state, so a small shift between two crystals with unlike tops may be the functional's.", "A positive shift is a higher binding energy than the reference's. The initial-state part is from the level's depth in the ground state, and the screening part is positive where the hole is screened less well than in the reference. Satellites, vibrations and surfaces are left out.", "The level's depth is from the crystal's own cell, and the screening part from two runs of the supercell with the same settings, with the hole and without. There the hole's atom is a species of its own, and the others may have softer PAW files.", "The reference was calculated at its measured structure.", "The remaining notes are on the crystal's structure and ground state.", "The gap in r²SCAN+rVV10 is typically 20 to 30% too narrow, by our tests."], "structure": {"cell": {"a": 6.642, "b": 5.483, "c": 3.519}, "sites": [["Hg", "4c", 0.1143, 0.25, 0.2491], ["O", "4c", 0.3634, 0.25, 0.5858]], "relaxed_in": "r²SCAN+rVV10", "starting_structure": "a measured one from the Crystallography Open Database"}, "values": {"binding_energy_from_the_valence_band_top_eV": 99.07, "binding_energy_shift_eV": -0.83, "initial_state_part_eV": -1.74, "screening_part_eV": 0.91, "counted_from": "the valence band's top", "reference_counted_from": "the Fermi level"}, "ground_state": {"method": "r²SCAN+rVV10", "program": "our DFT code", "energy_above_hull_meV_per_atom": 0, "magnetic_order": "none"}, "run_times": {"this_property": ["Our DFT code, r²SCAN DFPT permittivity and Born charges with their ground state (8 atoms, 144 k-points, 576-point k-mesh for the field's response in a reduced basis): 86 s on 16 vCPUs (Intel Xeon).", "pydefect, image-charge correction: 1 s on 4 vCPUs (AMD EPYC).", "Its runs, timed or not, include those on its reference."]}}